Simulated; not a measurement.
{"formula": "Nb3Si", "space_group": "Pm-3n", "property": "electron–phonon coupling and superconductivity", "method": {"name": "Harmonic phonons and their coupling to the electrons by linear response in r²SCAN, without spin–orbit coupling, and then the isotropic Eliashberg equations, with an assumed μ* of 0.13, the conventional value (arXiv:cond-mat/9604124), which we take at the phonons' root mean square energy", "program": "dft", "known_error": "In our tests on 39 superconductors it gave 0.3 to 5.5 times the measured transition temperature, and typically 1.3 times, on 20 its λ was typically 1.5 times the value inferred from experiment, and a few metals that hardly superconduct, or don't, got transitions of up to 12 K."}, "notes": ["The mesh of phonons stands for a supercell 15 Å wide. The electrons' smearing of 0.4 eV, with which the phonons were calculated, can hide a weak charge-density wave. For the sums over the Fermi surface, the phonons and their coupling were interpolated onto a much denser mesh.", "Our own script gets the gap at 0 K, which is Δ and not 2Δ, from the isotropic transition by Mitrović's fit, the coherence length from that gap, and the penetration depth from λ and the plasma energy, as means over directions for a crystal without defects.", "The remaining notes are on the crystal's structure and ground state.", "A real form can lie above another if it is made at high pressure or temperature. DFT can also misrank two forms, as r²SCAN puts rutile above anatase, and hcp Co above bcc."], "caution": "Some of these results are doubtful; see the notes after them.", "structure": {"cell": {"a": 5.098}, "sites": [["Nb", "6c", 0.25, 0, 0.5], ["Si", "2a", 0, 0, 0]], "relaxed_in": "r²SCAN", "starting_structure": "a calculated one from the Materials Project"}, "values": {"electron_phonon_coupling_lambda": 1.69, "lambda_by_the_element_that_moves": {"Nb": 1.54, "Si": 0.15}, "three_lowest_branches_share_of_lambda_percent": 19, "most_strongly_coupled_share_of_the_zone_that_gives_half_of_lambda_percent": 37, "superconducting_temperature_K": 25, "superconducting_temperature_at_other_mu_star_K": {"0.10": 28, "0.16": 22}, "superconducting_temperature_anisotropic_K": 26, "superconducting_temperature_by_mcmillans_formula_K": 23, "superconducting_temperature_by_allen_and_dynes_formula_K": 26, "superconducting_gap_meV": 4.9, "gap_spread_percent": 45, "london_penetration_depth_nm": 79, "coherence_length_nm": 4.8, "sommerfeld_coefficient_with_phonon_enhancement_mJ_per_K2_per_mol_of_formula_units": 29, "states_of_both_spins_at_fermi_level_per_eV_per_atom": 1.16, "plasma_energy_eV": 4.1, "root_mean_square_fermi_speed_1e6_m_per_s": 0.3, "coupling_weighted_logarithmic_mean_phonon_energy_meV": 17, "coupling_weighted_root_mean_square_phonon_energy_meV": 19, "lambda_times_mean_square_phonon_energy_meV2": 620, "phonon_energy_below_which_half_of_lambda_lies_meV": 17, "highest_phonon_energy_meV": 35}, "measured": ["The measured superconducting critical temperature is 18 K, on a sample that was 50–70% A15 phase (quoted by Lim et al., Journal of Physics: Condensed Matter, 2021).", "Measured: Sommerfeld coefficient 6 mJ/(K²·mol of atoms) (A15).", "Measured: superconducting temperature 19 K (A15, highest reported, composition may deviate from 3:1).", "Measured: superconducting temperature 19 K (A15, made by megabar implosion, very little A15 phase present).", "Measured: superconducting temperature 18.2 K (A15)."], "ground_state": {"method": "r²SCAN", "program": "dft", "energy_above_hull_meV_per_atom": 84, "magnetic_order": "none"}, "notes_on_the_results": {"notes": ["The anisotropic transition temperature is from equations that let the gap vary over the Fermi surface, and follow the density of states away from the Fermi level. At a quarter of that temperature, the middle 90% of the states at the Fermi level have gaps of 3.74 to 5.96 meV, a spread of 45% of their mean.", "With an eighth of the points on the mesh for the Fermi surface, λ comes out 11% lower, and the transition 2.9 K lower. The density of states on the mesh for the Fermi surface is 3% above the converged one, so λ is probably about as much too high. The figure that is given for the states at the Fermi level is the converged one, and not the mesh's. The phonons' own mesh wasn't refined. The phonons were calculated directly at none of the wavevectors that would double the primitive cell, so an instability there could be missed.", "Its λ is over 1.3, and one so large is often overstated. In our test, three compounds with one got about two to four times the λ that measurements give. Spin fluctuations are left out, and if they are strong here they would lower the transition, or remove it.", "The remaining notes are on the crystal's structure and ground state.", "Another structure of this formula, a measured one (COD 2106741) in space group P4_2/n, lies 74 meV per atom below the crystal."]}, "run_times": {"this_property": ["r²SCAN single point, 2 runs (8 atoms): 5 s (5×5×5 k-mesh) and 8 s (686 k-points) on 4 vCPUs (AMD EPYC).", "r²SCAN relaxation (8 atoms, 250 k-points, 3 steps): 7 s on 4 vCPUs (AMD EPYC).", "r²SCAN DFPT electron–phonon coupling with its ground state, Boltzmann resistivity and Eliashberg equations (8 atoms, 6×6×6 k-mesh, 3×3×3 q-mesh, 16×16×16 fine k- and q-mesh): 36 min on 16 vCPUs (AMD EPYC).", "Together these used 9.6 vCPU-hours."]}}